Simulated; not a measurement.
{"formula": "BaMnP2O7", "space_group": "P2_1/c", "property": "surface energy and band edges", "of": {"face": "(0 1 0)", "termination": "O (out of 3 O), with P at 1.47 Å, O at 1.74 Å, O at 1.84 Å, 2 O (out of 3 O) at 2.13 Å, Ba at 2.26 Å, MnO at 2.44 Å, O at 2.58 Å, P at 2.70 Å, P at 3.68 Å, O at 3.80 Å, MnO at 3.94 Å, Ba at 4.12 Å, 3 O at 4.27 Å, O at 4.54 Å, O at 4.64 Å, P at 4.91 Å, P at 5.77 Å, O at 6.04 Å, O at 6.13 Å, 3 O at 6.41 Å and Ba at 6.55 Å beneath it as cut"}, "method": {"name": "r²SCAN+U (U = 1.7 eV on Mn) on a slab", "program": "dft"}, "notes": ["The cut isn't flat, but goes round some atoms.", "The cut breaks 11.1 Ba–O (2.67 to 3.24 Å) and 5.5 Mn–O (2.08 to 2.16 Å) bonds per nm², for the two new faces together.", "With a U, the d or f electrons at a face may have several states, and no other was sought.", "The slab is bare and stoichiometric. A learned potential (PET-OMat) chose its cut and starting positions, from which r²SCAN+U relaxed it, with its middle held.", "The remaining notes are on the crystal's structure and ground state.", "In our tests on oxides of divalent Mn or Ni, the gap in r²SCAN with a U was mostly too narrow, by up to 1.8 eV.", "r²SCAN+U can choose the wrong magnetic order, or give one to a crystal that really has none."], "caution": "Some of these results are doubtful; see the notes after them.", "structure": {"cell": {"a": 5.579, "b": 8.593, "c": 14.042, "beta": 112.97}, "sites": [["Ba", "4e", 0.0594, 0.1417, 0.2799], ["Mn", "4e", 0.4268, 0.1583, 0.6081], ["P", "4e", 0.2054, 0.693, 0.0184], ["P", "4e", 0.4138, 0.55, 0.6624], ["O", "4e", 0.0624, 0.1675, 0.4795], ["O", "4e", 0.2116, 0.6789, 0.9111], ["O", "4e", 0.2838, 0.6276, 0.5494], ["O", "4e", 0.2967, 0.0816, 0.796], ["O", "4e", 0.2898, 0.6254, 0.7312], ["O", "4e", 0.3431, 0.1211, 0.1479], ["O", "4e", 0.4132, 0.5925, 0.0985]], "relaxed_in": "r²SCAN+U (U = 1.7 eV on Mn)", "starting_structure": "a calculated one from the Materials Project", "slab": {"atoms": 264, "thickness_A": 25.8, "surface_cell": {"a": 11.16, "b": 14.04, "gamma": 67.0}}}, "values": {"surface_energy_J_per_m2": null, "ionisation_energy_eV": null, "electron_affinity_eV": null}, "ground_state": {"method": "r²SCAN+U", "program": "dft", "energy_above_hull_meV_per_atom": 0, "magnetic_order": "antiferromagnetic"}, "notes_on_the_results": {"notes": ["More than 3.5 Å below the face, neighbouring atoms move 0.5 Å against each other as the slab relaxes, so it may no longer be a piece of this crystal. So its figures are unreliable, and none is given as a value."], "on_the_method": {"known_error": "None applies, since it gives no value."}}, "run_times": {"this_property": ["The learned potential PET-OMat, first guess at the structure, which DFT may not use (88 atoms): 17 s on 4 vCPUs (AMD EPYC).", "The learned potential PET-OMat, screening and relaxations of candidate slabs, 7 runs: from 8 s (at most 96 atoms) to 25 min (at most 200 atoms, 8 faces) on 16 vCPUs, summing to 53 min.", "r²SCAN+U relaxation in a fixed cell, 6 runs (spin-polarised, cell with vacuum): from 90 s (88 atoms, 4 k-points, 7 steps) to 7.3 min (264 atoms, 2 k-points, 8 steps) on 16 vCPUs (AMD EPYC), summing to 34 min.", "r²SCAN+U relaxation in a fixed cell, 2 runs (264 atoms, 4 k-points, spin-polarised, cell with vacuum): 7.6 min (10 steps) and 9.2 min (9 steps) on 32 vCPUs (AMD EPYC).", "r²SCAN+U single point, 14 runs (spin-polarised): from 39 s (88 atoms, 12 k-points) to 7.1 min (264 atoms, 4 k-points, cell with vacuum) on 16 vCPUs (AMD EPYC), summing to 42 min.", "r²SCAN+U single point with band energies, 5 runs (spin-polarised): from 31 s (88 atoms, 9 k-points, bands at 1 k-point) to 31 min (264 atoms, 4 k-points, bands at 14 k-points, cell with vacuum) on 16 vCPUs (AMD EPYC), summing to 83 min.", "HSE06 single point with band energies (88 atoms, 4 k-points, bands at 1 k-point, spin-polarised): 87 s on 32 vCPUs (AMD EPYC).", "HSE06 single point, 3 runs (spin-polarised, cell with vacuum): from 5.7 min (88 atoms, 4 k-points) to 15 min (176 atoms, 2 k-points) on 16 vCPUs (AMD EPYC), summing to 31 min.", "Together these used 75 vCPU-hours.", "These runs were for 4 cuts of its faces together."]}}